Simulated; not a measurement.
{"formula": "Cu4Al", "space_group": "P2_13", "property": "Seebeck coefficient against doping and temperature", "of": {"carriers": "electrons"}, "method": {"name": "Boltzmann equation at a constant relaxation time, on HSE06's bands with spin–orbit coupling, as our own script fitted them to its levels and r²SCAN's", "program": "The DFT code and BoltzTraP2 26.3.1", "known_error": "In our tests on five undoped semimetals at 300 K, it had the wrong sign in two, and missed the measured coefficients by 8 to 79 μV/K, while it gave another, Fe₂VAl, a false gap of about 1 eV. In later tests with the DFT code on ScAs and WSi₂, whose bands overlap by over 1 eV, it had the right signs, and missed their small coefficients by up to 7 μV/K. Our only test on a doped crystal whose bands overlap by over 0.1 eV in r²SCAN was Cu₃SbSe₄, which is really a semiconductor, and there it missed measured coefficients by up to 370 μV/K."}, "notes": ["Each mass is that of one parabolic band with as many electrons and the same conductivity or Seebeck coefficient. Those are of the electrons alone, and count the undoped crystal's own among them.", "While one sign of carrier conducts, the coefficient depends on how the relaxation time changes with energy, and not on its length. The second set of values has scattering in proportion to the density of states, which in doped crystals missed measurements by more, nearly always falling short, and sometimes had the wrong sign. Among undoped semimetals it had the measured sign in CoSi, NbP, NbAs, TaAs and ScAs, but on r²SCAN's bands not in Fe₂VAl.", "Doping only moves the Fermi level in the static crystal's bands, which is crude at 10²¹ per cm³. Phonon drag and polarons are left out, and whether the crystal can be so doped or so heated isn't calculated.", "The remaining notes are on the crystal's structure and ground state.", "A real form can lie above another if it is made at high pressure or temperature. DFT can also misrank two forms, as r²SCAN puts rutile above anatase, and hcp Co above bcc."], "caution": "Some of these results are doubtful; see the notes after them.", "values": {"net_doping_per_cm3": [1e+18, 1e+19, 1e+20, 1e+21], "seebeck_coefficient_microvolt_per_K": {"300 K": [1, 1, 1, 1], "600 K": [3, 3, 2, 2], "900 K": [3, 3, 3, 3]}, "seebeck_coefficient_with_scattering_by_density_of_states_microvolt_per_K": {"300 K": [-21, -20, -20, -12], "600 K": [-31, -31, -30, -21], "900 K": [-32, -32, -32, -26]}, "conductivity_over_relaxation_time_1e18_per_ohm_m_s": {"300 K": [410, 410, 400, 400], "600 K": [410, 410, 410, 400], "900 K": [410, 410, 410, 400]}, "undoped_seebeck_coefficient_microvolt_per_K": {"300 K": 1, "600 K": 3, "900 K": 3}, "undoped_seebeck_coefficient_with_scattering_by_density_of_states_microvolt_per_K": {"300 K": -21, "600 K": -31, "900 K": -32}, "undoped_conductivity_over_relaxation_time_1e18_per_ohm_m_s": {"300 K": 410, "600 K": 410, "900 K": 410}, "undoped_carriers_of_each_sign_per_cm3": {"300 K": 3.1e+21, "600 K": 3.1e+21, "900 K": 3.1e+21}, "fermi_level_above_the_conduction_band_bottom_eV": {"300 K": [0.5, 0.5, 0.51, 0.57], "600 K": [0.51, 0.51, 0.52, 0.58], "900 K": [0.52, 0.52, 0.53, 0.59]}, "conductivity_mass_in_electron_masses": {"300 K": [0.45, 0.45, 0.45, 0.44], "600 K": [0.44, 0.44, 0.44, 0.44], "900 K": [0.44, 0.44, 0.44, 0.44]}, "seebeck_mass_in_electron_masses": {"300 K": [1.3, 1.3, 1.2, 1.0], "600 K": [1.2, 1.2, 1.2, 0.98], "900 K": [1.1, 1.1, 1.1, 0.98]}, "overlap_of_these_bands_eV": 1.39}, "structure": {"cell": {"a": 6.246}, "sites": [["Cu", "4a", 0.0587, 0.0587, 0.0587], ["Cu", "12b", 0.0493, 0.8748, 0.7023], ["Al", "4a", 0.6898, 0.6898, 0.6898]], "relaxed_in": "r²SCAN", "starting_structure": "a calculated one from the Materials Project"}, "ground_state": {"method": "r²SCAN", "program": "dft", "energy_above_hull_meV_per_atom": 39, "magnetic_order": "none"}, "notes_on_the_results": {"notes": ["The bands are r²SCAN's, corrected by a fit to HSE06's own levels at 58 k-points. Near the edges the fit misses a point that is left out of it by about 13 meV, on average.", "The bands have an overlap of 1.39 eV, against an overlap of 1.08 eV in r²SCAN with spin–orbit coupling. A narrow gap or an overlap can change much with the method, and these results with it.", "Within 0.3 eV of their bottom, the conduction bands have minima at Γ (one valley, shared by 2 bands), at a point near k = (0.35, 0, 0.22) (12 valleys, 0.03 eV higher), at a point near k = (0.35, 0.2, 0) (12 valleys, in one spin–orbit branch, 0.14 eV higher) and at a point near k = (0.35, 0.2, 0) (12 valleys, in one spin–orbit branch, 0.16 eV higher). Here k is in the reciprocal axes of the conventional cell. Valleys with a barrier of under 15 meV between them count as one. Where the coupling parts the spins, a valley that is named for a point may lie beside it.", "BoltzTraP2 interpolated the bands from 623 k-points that symmetry leaves distinct, and misses further points in and around the overlap by about 11 meV.", "If the real crystal has a gap, even HSE06 may leave it too narrow or closed, since the structure was relaxed without one, which can move the bonds that set it.", "The undoped crystal's own electrons and holes change the coefficient by 10 μV/K or more up to 10²¹ per cm³ at 300 K, up to 10²¹ at 600 K and up to 10²¹ at 900 K, and the second set's often at heavier doping and lower temperature too. Those values, of which some even have their sign reversed, hang on the overlap, and on giving electrons and holes the same relaxation time.", "The undoped values hang on the overlap, and the coefficient above all on the assumption that electrons and holes have the same relaxation time. At 300, 600 and 900 K the two sets disagree even in its sign, so the bands alone don't settle it.", "No doping that was calculated gives the coefficient the carriers' own sign, so they have no power factor.", "The remaining notes are on the crystal's structure and ground state.", "Another structure of this formula, one built by analogy with a form of CuAu₃Al, in space group P2_1/m, lies 38 meV per atom below the crystal."]}, "run_times": {"this_property": ["r²SCAN+SOC single point with band energies, 18 runs (20 atoms, 250 k-points): from 27 s (bands at 4 k-points) to 2.9 min (bands at 50 k-points) on 16 vCPUs, summing to 27 min.", "Gaussian-process model of a hybrid's correction to the bands, 5 runs: 2 s each on 4 vCPUs (Intel Xeon), summing to 10 s.", "HSE06+SOC single point with band energies, 9 runs (20 atoms, 3×3×3 k-mesh, bands at 6 k-points, light settings): 4.0 to 9.5 min each on 16 vCPUs (Intel Xeon), summing to 56 min.", "BoltzTraP2, band interpolation and Boltzmann transport (20 atoms, 28 bands, 623 irreducible k-points): 23 s on 4 vCPUs (Intel Xeon).", "BoltzTraP2, band interpolation and search for valleys (20 atoms, 28 bands, 623 irreducible k-points): 16 s on 4 vCPUs (Intel Xeon).", "Together these used 22 vCPU-hours."]}}